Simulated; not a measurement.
{"formula": "Sr2Zn4AlSi3", "space_group": "P-4m2", "property": "Bader charges", "method": {"name": "r²SCAN, with Bader's analysis of the density", "program": "our DFT code", "known_error": "In our tests on over 100 crystals, our DFT code's and VASP's mean charges of an element differed by 0.01 e in the median, and by about 0.3 e at most, in perchlorates, where our DFT code's match a calculation with all the electrons."}, "notes": ["Sites are numbered by element in the order of the structure's list, and are given only where an element's atoms differ by 0.05 e or more.", "A Bader charge is not an oxidation state: in a salt it's usually smaller, and in an alloy it also counts how the atoms share the space.", "Our own script averages the atoms' charges, and gives any maximum of the density on a bond between two like atoms of a non-metal or metalloid to those atoms.", "Electrons between the atoms, as in an electride, count as an atom's unless the density has a maximum there."], "values": {"mean_charges_e": {"Sr": 1.36, "Zn": -0.24, "Al": 0.72, "Si": -0.83}, "charges_of_unlike_sites_e": {"Zn1": 0.09, "Zn2": 0.08, "Zn3": -0.56, "Si1": -0.73, "Si2": -0.88}, "mean_basin_volumes_Å3": {"Sr": 18.2, "Zn": 17.6, "Al": 15.3, "Si": 23.3}}, "structure": {"cell": {"a": 4.236, "c": 10.713}, "sites": [["Sr", "2g", 0, 0.5, 0.2431], ["Zn", "1a", 0, 0, 0], ["Zn", "1b", 0.5, 0.5, 0], ["Zn", "2g", 0, 0.5, 0.6387], ["Al", "1c", 0.5, 0.5, 0.5], ["Si", "1d", 0, 0, 0.5], ["Si", "2g", 0, 0.5, 0.8683]], "relaxed_in": "r²SCAN", "starting_structure": "a calculated one from the Alexandria database"}, "ground_state": {"method": "r²SCAN", "program": "our DFT code", "energy_above_hull_meV_per_atom": 17, "magnetic_order": "none"}, "run_times": {"this_property": ["Our DFT code, r²SCAN single point with Bader charges (10 atoms, 432 k-points): 31 s on 4 vCPUs (AMD EPYC)."]}}